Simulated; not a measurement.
{"series": "Responses to fields and strains: GaN with 16 La on cation sites, in a cell of 48 formula units, as a film", "what_changes": "the strain", "about": "These values are gathered from the members' own records, and the series may have further members that aren't given here. A pair of members is compared in the methods that have both. The methods disagree on it if two put it in opposite orders, each by more than any stated margin, and it's otherwise too close to tell if one is within that margin. Signs are counted likewise. A percentage is null where the mean size is within the margin. Agreement between methods doesn't show that they're right.", "quantities": [{"quantity": "the wurtzite phase's static permittivity along c", "methods_and_checks": ["DFT, for one domain at 0 K, from structures that the learned potential PET-MAD proposed. Each functional has its own relaxations. Against measurements, the static permittivity of stress-free cells in r²SCAN+rVV10 had errors of +0 to +1% (2 values) in GaN."], "members": [{"member": "-3%", "r²SCAN+rVV10": 20.14, "r²SCAN": 20.25, "PBEsol": 20.36, "LDA": 19.68}, {"member": "-2%", "r²SCAN+rVV10": 19.23, "r²SCAN": 19.33, "PBEsol": 20.42, "LDA": 19.78}, {"member": "-1%", "r²SCAN+rVV10": 19.35, "r²SCAN": 19.41, "PBEsol": 20.67, "LDA": 20.32}, {"member": "0%", "r²SCAN+rVV10": 19.72, "r²SCAN": 20.06, "PBEsol": 20.97, "LDA": 20.69}, {"member": "1%", "r²SCAN+rVV10": 20.57, "r²SCAN": 21.65, "PBEsol": 21.99, "LDA": 21.03}, {"member": "2%", "r²SCAN+rVV10": 21.21, "r²SCAN": 23.51, "PBEsol": 23.23, "LDA": 21.43}, {"member": "3%", "r²SCAN+rVV10": 20.85, "r²SCAN": 21.54, "PBEsol": 22.24, "LDA": 21.27}], "agreement": {"margin": 0.05, "all methods": {"on_each_member's_sign": {"agree": 7, "disagree": 0}, "on_each_pair's_order": {"agree": 17, "disagree": 4}}, "r²SCAN against r²SCAN+rVV10": {"on_each_member's_sign": {"agree": 7, "disagree": 0}, "on_each_pair's_order": {"agree": 20, "disagree": 1}, "mean_difference": 0.669, "mean_absolute_difference_as_percent_of_the_mean_size": 3.3, "mean_absolute_difference_in_changes_between_members_as_percent_of_their_mean_size": 94.6}, "PBEsol against r²SCAN+rVV10": {"on_each_member's_sign": {"agree": 7, "disagree": 0}, "on_each_pair's_order": {"agree": 18, "disagree": 3}, "mean_difference": 1.26, "mean_absolute_difference_as_percent_of_the_mean_size": 6.2, "mean_absolute_difference_in_changes_between_members_as_percent_of_their_mean_size": 61.3}, "LDA against r²SCAN+rVV10": {"on_each_member's_sign": {"agree": 7, "disagree": 0}, "on_each_pair's_order": {"agree": 18, "disagree": 3}, "mean_difference": 0.447, "mean_absolute_difference_as_percent_of_the_mean_size": 2.9, "mean_absolute_difference_in_changes_between_members_as_percent_of_their_mean_size": 60.5}}}, {"quantity": "the wurtzite phase's e33, in C/m²", "methods_and_checks": ["DFT, for one domain at 0 K, from structures that the learned potential PET-MAD proposed. Each functional has its own relaxations. This quantity wasn't checked against measurements in GaN."], "members": [{"member": "-3%", "r²SCAN+rVV10": -0.52, "r²SCAN": -0.39, "PBEsol": -0.13, "LDA": -0.02}, {"member": "-2%", "r²SCAN+rVV10": 0.25, "r²SCAN": 0.17, "PBEsol": 0.28, "LDA": 0.34}, {"member": "-1%", "r²SCAN+rVV10": 0.67, "r²SCAN": 0.62, "PBEsol": 0.68, "LDA": 0.68}, {"member": "0%", "r²SCAN+rVV10": 1.05, "r²SCAN": 0.95, "PBEsol": 1.14, "LDA": 1.15}, {"member": "1%", "r²SCAN+rVV10": 1.24, "r²SCAN": 1.07, "PBEsol": 1.33, "LDA": 1.48}, {"member": "2%", "r²SCAN+rVV10": 1.44, "r²SCAN": 1.06, "PBEsol": 1.71, "LDA": 1.45}, {"member": "3%", "r²SCAN+rVV10": 1.18, "r²SCAN": 1.1, "PBEsol": 1.31, "LDA": 1.31}], "agreement": {"margin": 0.015, "all methods": {"on_each_member's_sign": {"agree": 7, "disagree": 0}, "on_each_pair's_order": {"agree": 18, "disagree": 3}}, "r²SCAN against r²SCAN+rVV10": {"on_each_member's_sign": {"agree": 7, "disagree": 0}, "on_each_pair's_order": {"agree": 18, "disagree": 2, "too_close_to_tell": 1}, "mean_difference": -0.104, "mean_absolute_difference_as_percent_of_the_mean_size": 15.6, "mean_absolute_difference_in_changes_between_members_as_percent_of_their_mean_size": 21.4}, "PBEsol against r²SCAN+rVV10": {"on_each_member's_sign": {"agree": 7, "disagree": 0}, "on_each_pair's_order": {"agree": 21, "disagree": 0}, "mean_difference": 0.144, "mean_absolute_difference_as_percent_of_the_mean_size": 15.9, "mean_absolute_difference_in_changes_between_members_as_percent_of_their_mean_size": 19.8}, "LDA against r²SCAN+rVV10": {"on_each_member's_sign": {"agree": 7, "disagree": 0}, "on_each_pair's_order": {"agree": 20, "disagree": 1}, "mean_difference": 0.154, "mean_absolute_difference_as_percent_of_the_mean_size": 17.0, "mean_absolute_difference_in_changes_between_members_as_percent_of_their_mean_size": 23.5}}}, {"quantity": "the wurtzite phase's d33 with its plane clamped, in pm/V", "methods_and_checks": ["DFT, for one domain at 0 K, from structures that the learned potential PET-MAD proposed. Each functional has its own relaxations. This quantity wasn't checked against measurements in GaN."], "members": [{"member": "-3%", "r²SCAN+rVV10": -2.72, "r²SCAN": -1.97, "PBEsol": -0.6, "LDA": -0.07}, {"member": "-2%", "r²SCAN+rVV10": 1.13, "r²SCAN": 0.77, "PBEsol": 1.27, "LDA": 1.41}, {"member": "-1%", "r²SCAN+rVV10": 3.01, "r²SCAN": 2.88, "PBEsol": 3.2, "LDA": 2.95}, {"member": "0%", "r²SCAN+rVV10": 4.96, "r²SCAN": 4.57, "PBEsol": 5.7, "LDA": 5.37}, {"member": "1%", "r²SCAN+rVV10": 6.24, "r²SCAN": 5.26, "PBEsol": 7.03, "LDA": 7.77}, {"member": "2%", "r²SCAN+rVV10": 8.14, "r²SCAN": 5.72, "PBEsol": 11.41, "LDA": 7.67}, {"member": "3%", "r²SCAN+rVV10": 5.78, "r²SCAN": 5.52, "PBEsol": 6.84, "LDA": 6.4}], "agreement": {"margin": 0.05, "all methods": {"on_each_member's_sign": {"agree": 7, "disagree": 0}, "on_each_pair's_order": {"agree": 19, "disagree": 2}}, "r²SCAN against r²SCAN+rVV10": {"on_each_member's_sign": {"agree": 7, "disagree": 0}, "on_each_pair's_order": {"agree": 20, "disagree": 1}, "mean_difference": -0.541, "mean_absolute_difference_as_percent_of_the_mean_size": 16.5, "mean_absolute_difference_in_changes_between_members_as_percent_of_their_mean_size": 24.9}, "PBEsol against r²SCAN+rVV10": {"on_each_member's_sign": {"agree": 7, "disagree": 0}, "on_each_pair's_order": {"agree": 21, "disagree": 0}, "mean_difference": 1.19, "mean_absolute_difference_as_percent_of_the_mean_size": 26.0, "mean_absolute_difference_in_changes_between_members_as_percent_of_their_mean_size": 29.8}, "LDA against r²SCAN+rVV10": {"on_each_member's_sign": {"agree": 7, "disagree": 0}, "on_each_pair's_order": {"agree": 20, "disagree": 1}, "mean_difference": 0.709, "mean_absolute_difference_as_percent_of_the_mean_size": 18.8, "mean_absolute_difference_in_changes_between_members_as_percent_of_their_mean_size": 28.3}}}, {"quantity": "the wurtzite phase's thickness coupling kt², in %", "methods_and_checks": ["DFT, for one domain at 0 K, from structures that the learned potential PET-MAD proposed. Each functional has its own relaxations. This quantity wasn't checked against measurements in GaN."], "members": [{"member": "-3%", "r²SCAN+rVV10": 0.8, "r²SCAN": 0.4, "PBEsol": 0.0, "LDA": 0.0}, {"member": "-2%", "r²SCAN+rVV10": 0.2, "r²SCAN": 0.1, "PBEsol": 0.2, "LDA": 0.3}, {"member": "-1%", "r²SCAN+rVV10": 1.2, "r²SCAN": 1.0, "PBEsol": 1.2, "LDA": 1.1}, {"member": "0%", "r²SCAN+rVV10": 2.9, "r²SCAN": 2.4, "PBEsol": 3.4, "LDA": 3.3}, {"member": "1%", "r²SCAN+rVV10": 4.1, "r²SCAN": 2.8, "PBEsol": 4.6, "LDA": 5.8}, {"member": "2%", "r²SCAN+rVV10": 5.9, "r²SCAN": 2.8, "PBEsol": 8.7, "LDA": 5.6}, {"member": "3%", "r²SCAN+rVV10": 3.6, "r²SCAN": 3.1, "PBEsol": 4.3, "LDA": 4.3}], "agreement": {"margin": 0.15, "all methods": {"on_each_member's_sign": {"agree": 5, "disagree": 0, "too_close_to_tell": 2}, "on_each_pair's_order": {"agree": 17, "disagree": 4}}, "r²SCAN against r²SCAN+rVV10": {"on_each_member's_sign": {"agree": 6, "disagree": 0, "too_close_to_tell": 1}, "on_each_pair's_order": {"agree": 18, "disagree": 2, "too_close_to_tell": 1}, "mean_difference": -0.871, "mean_absolute_difference_as_percent_of_the_mean_size": 32.6, "mean_absolute_difference_in_changes_between_members_as_percent_of_their_mean_size": 43.3}, "PBEsol against r²SCAN+rVV10": {"on_each_member's_sign": {"agree": 6, "disagree": 0, "too_close_to_tell": 1}, "on_each_pair's_order": {"agree": 20, "disagree": 1}, "mean_difference": 0.529, "mean_absolute_difference_as_percent_of_the_mean_size": 28.3, "mean_absolute_difference_in_changes_between_members_as_percent_of_their_mean_size": 48.7}, "LDA against r²SCAN+rVV10": {"on_each_member's_sign": {"agree": 6, "disagree": 0, "too_close_to_tell": 1}, "on_each_pair's_order": {"agree": 19, "disagree": 2}, "mean_difference": 0.243, "mean_absolute_difference_as_percent_of_the_mean_size": 21.9, "mean_absolute_difference_in_changes_between_members_as_percent_of_their_mean_size": 38.3}}}, {"quantity": "the wurtzite phase's C33, in GPa", "methods_and_checks": ["DFT, for one domain at 0 K, from structures that the learned potential PET-MAD proposed. Each functional has its own relaxations. Against measurements, the stiffness of stress-free cells in r²SCAN+rVV10 had errors of −2 to +5% (5 values) in GaN."], "members": [{"member": "-3%", "r²SCAN+rVV10": 191.0, "r²SCAN": 201.0, "PBEsol": 216.0, "LDA": 237.0}, {"member": "-2%", "r²SCAN+rVV10": 225.0, "r²SCAN": 215.0, "PBEsol": 219.0, "LDA": 238.0}, {"member": "-1%", "r²SCAN+rVV10": 222.0, "r²SCAN": 216.0, "PBEsol": 213.0, "LDA": 230.0}, {"member": "0%", "r²SCAN+rVV10": 211.0, "r²SCAN": 209.0, "PBEsol": 200.0, "LDA": 215.0}, {"member": "1%", "r²SCAN+rVV10": 199.0, "r²SCAN": 203.0, "PBEsol": 189.0, "LDA": 191.0}, {"member": "2%", "r²SCAN+rVV10": 177.0, "r²SCAN": 185.0, "PBEsol": 150.0, "LDA": 190.0}, {"member": "3%", "r²SCAN+rVV10": 205.0, "r²SCAN": 199.0, "PBEsol": 191.0, "LDA": 205.0}], "agreement": {"margin": 1.5, "all methods": {"on_each_member's_sign": {"agree": 7, "disagree": 0}, "on_each_pair's_order": {"agree": 13, "disagree": 5, "too_close_to_tell": 3}}, "r²SCAN against r²SCAN+rVV10": {"on_each_member's_sign": {"agree": 7, "disagree": 0}, "on_each_pair's_order": {"agree": 18, "disagree": 2, "too_close_to_tell": 1}, "mean_difference": -0.286, "mean_absolute_difference_as_percent_of_the_mean_size": 3.2, "mean_absolute_difference_in_changes_between_members_as_percent_of_their_mean_size": 45.0}, "PBEsol against r²SCAN+rVV10": {"on_each_member's_sign": {"agree": 7, "disagree": 0}, "on_each_pair's_order": {"agree": 17, "disagree": 4}, "mean_difference": -7.43, "mean_absolute_difference_as_percent_of_the_mean_size": 7.1, "mean_absolute_difference_in_changes_between_members_as_percent_of_their_mean_size": 79.8}, "LDA against r²SCAN+rVV10": {"on_each_member's_sign": {"agree": 7, "disagree": 0}, "on_each_pair's_order": {"agree": 15, "disagree": 4, "too_close_to_tell": 2}, "mean_difference": 10.9, "mean_absolute_difference_as_percent_of_the_mean_size": 6.4, "mean_absolute_difference_in_changes_between_members_as_percent_of_their_mean_size": 90.4}}}]}